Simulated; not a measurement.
{"series": "Loss of X from Ti(CF3)X3 as a radical, in the gas", "what_changes": "the ligand X", "about": "These values are gathered from the members' own records, and the series may have further members that aren't given here. A pair of members is compared in the methods that have both. The methods disagree on it if two put it in opposite orders, each by more than any stated margin, and it's otherwise too close to tell if one is within that margin. Signs are counted likewise. A percentage is null where the mean size is within the margin. Agreement between methods doesn't show that they're right.", "quantities": [{"quantity": "the reaction's enthalpy at 298 K, in kJ/mol", "methods_and_checks": ["Single points, in Gaussian bases, on PBE0-D3(BJ) structures, with shared vibrational and spin–orbit terms. CCSD(T) is in a triple-zeta basis, with MP2's correction to quadruple zeta. A member may never have been made. The check that follows covers only the members that are marked as within it. On 30 measured transition metals' bond enthalpies (nearly all to F, Cl or methyl, and none of them to Zr or Hf), ωB97M-V is off by a mean of 18 kJ/mol (4.8%), and passes the marks that were set beforehand."], "members": [{"member": "Ti(CF3)(NMe2)3 (X = NMe2, dimethylamido)", "note": "ωB97M-V's reaction energy is 38 kJ/mol below CCSD(T)'s 393 (both electronic), so the main value is unsure. Its own record has more doubts.", "ωB97M-V": 342.6, "PBE0-D3(BJ)": 339.5, "r²SCAN-D4": 351.1, "ωB97M(2)": 373.3, "CCSD(T)": 380.9}, {"member": "Ti(CF3)(OMe)3 (X = OMe, methoxo)", "note": "ωB97M-V's reaction energy is 32 kJ/mol below CCSD(T)'s 432 (both electronic), so the main value is unsure. Its own record has more doubts.", "ωB97M-V": 382.4, "PBE0-D3(BJ)": 389.3, "r²SCAN-D4": 405.0, "ωB97M(2)": 407.5, "CCSD(T)": 414.8}], "agreement": {"margin": 4.0, "all methods": {"on_each_member's_sign": {"agree": 2, "disagree": 0}, "on_each_pair's_order": {"agree": 1, "disagree": 0}}, "PBE0-D3(BJ) against ωB97M-V": {"on_each_member's_sign": {"agree": 2, "disagree": 0}, "on_each_pair's_order": {"agree": 1, "disagree": 0}, "mean_difference": 1.9, "mean_absolute_difference_as_percent_of_the_mean_size": 1.4, "mean_absolute_difference_in_changes_between_members_as_percent_of_their_mean_size": 25.1}, "r²SCAN-D4 against ωB97M-V": {"on_each_member's_sign": {"agree": 2, "disagree": 0}, "on_each_pair's_order": {"agree": 1, "disagree": 0}, "mean_difference": 15.6, "mean_absolute_difference_as_percent_of_the_mean_size": 4.3, "mean_absolute_difference_in_changes_between_members_as_percent_of_their_mean_size": 35.4}, "ωB97M(2) against ωB97M-V": {"on_each_member's_sign": {"agree": 2, "disagree": 0}, "on_each_pair's_order": {"agree": 1, "disagree": 0}, "mean_difference": 27.9, "mean_absolute_difference_as_percent_of_the_mean_size": 7.7, "mean_absolute_difference_in_changes_between_members_as_percent_of_their_mean_size": 14.1}, "CCSD(T) against ωB97M-V": {"on_each_member's_sign": {"agree": 2, "disagree": 0}, "on_each_pair's_order": {"agree": 1, "disagree": 0}, "mean_difference": 35.3, "mean_absolute_difference_as_percent_of_the_mean_size": 9.8, "mean_absolute_difference_in_changes_between_members_as_percent_of_their_mean_size": 14.8}}}, {"quantity": "the length of the bond that breaks, in Å", "methods_and_checks": ["Relaxed in PBE0-D3(BJ), in the DFT code. On 33 measured gas-phase bond lengths, PBE0-D3(BJ) is off by a mean of 0.009 Å (0.5%), and passes the marks that were set beforehand."], "members": [{"member": "Ti(CF3)(NMe2)3 (X = NMe2, dimethylamido)", "PBE0-D3(BJ)": 1.874}, {"member": "Ti(CF3)(OMe)3 (X = OMe, methoxo)", "PBE0-D3(BJ)": 1.765}]}]}